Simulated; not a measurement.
{"formula": "Tl3YI6", "space_group": "C2", "property": "refractive index and optical absorption", "method": {"name": "r²SCAN with spin–orbit coupling, by independent particles, with the shift that would give HSE06's gap without the coupling, and without excitons, local fields or phonons", "program": "dft", "known_error": "In our tests it missed 15 measured gaps of compounds of Tl, Pb or Bi by 0.4 eV on average, mostly too low, and eight refractive indices were 4% too high."}, "notes": ["Each transition is smeared by 0.1 eV, which limits how well an onset is placed.", "In our tests on five halides of Tl or Pb, HSE06's gap with the coupling was 0.4 to 1.0 eV narrower than the measured one.", "The remaining notes are on the crystal's structure and ground state.", "The gap of a halide in r²SCAN+rVV10 is typically 25 to 35% too narrow, by our tests.", "With spin–orbit coupling a gap in r²SCAN+rVV10 is usually too narrow, so it needn't be nearer the real one than the gap without."], "values": {"refractive_index_at_long_wavelengths": 2.24, "electronic_permittivity": 5.01, "refractive_index_at_589_nm": 2.4, "refractive_index_at_589_nm_by_polarisation": {"at 36° from c": 2.31, "at 13° from a": 2.43, "along b": 2.46}, "birefringence_at_long_wavelengths": 0.11, "birefringence_at_589_nm": 0.149, "abbe_number": 9.3, "onset_of_direct_absorption_at_1_per_μm_eV": 3.17, "onset_above_band_gap_eV": 0.29, "onset_of_direct_absorption_at_10_per_μm_eV": 3.41, "direct_absorption_at_589_nm_per_μm": 0, "efficiency_of_an_ideal_solar_cell_0.5_μm_thick_by_direct_absorption_percent": 2.9}, "structure": {"cell": {"a": 8.304, "b": 14.623, "c": 7.904, "beta": 112.82}, "sites": [["Tl", "2a", 0, 0, 0], ["Tl", "2a", 0, 0.3413, 0], ["Tl", "2b", 0, 0.8461, 0.5], ["Y", "2a", 0, 0.6691, 0], ["I", "4c", 0.2145, 0.6677, 0.763], ["I", "4c", 0.2436, 0.8137, 0.2461], ["I", "4c", 0.2358, 0.5255, 0.2515]], "relaxed_in": "r²SCAN+rVV10", "starting_structure": "a calculated one, made by putting other elements into a structure from the Materials Project or the Crystallography Open Database and relaxing it with the learned potential PET-OMat"}, "ground_state": {"method": "r²SCAN+rVV10", "program": "dft", "energy_above_hull_meV_per_atom": 42, "magnetic_order": "none"}, "notes_on_the_results": {"notes": ["Every transition is moved up by 0.33 eV, which without the coupling would make the least direct gap 3.48 eV, as in HSE06. The coupling narrows r²SCAN's least direct gap by 0.42 eV, to 2.73 eV, which the shift makes 3.06 eV. It narrows r²SCAN's band gap by 0.40 eV, and the same change turns the 3.27 eV in HSE06 into 2.88 eV.", "The polarisations' onsets lie close together: their spread, from where one reaches 1 per μm to where all do, is 0.04 eV.", "Up to 10 eV, the mean ε₂, smoothed by 0.1 eV, has a peak of 7.1 at 5.5 eV.", "Sunlight (AM1.5G) offers 2.6 mA/cm² above the band gap of 2.88 eV, of which a film 500 nm thick on a mirror, with no reflection at its front, absorbs 1.2 by direct transitions. With only the radiative loss of a perfect absorber with that gap, a film's efficiency would be 2.9%.", "Without the coupling, by the same functional and shift, absorption would reach 1 per μm at 3.61 eV, which is 0.34 eV above its band gap of 3.27 eV; the index at 589 nm would be 2.33; the Abbe number would be 11.9; a film's efficiency would be 0.9%.", "The remaining notes are on the crystal's structure and ground state.", "Another structure of this formula, one built by analogy with a form of Tl₃BiI₆, in space group P2_1/c, lies 34 meV per atom below the crystal."]}, "run_times": {"this_property": ["r²SCAN single point, 2 runs (10 atoms): 21 s (3×3×3 k-mesh) and 47 s (108 k-points) on 4 vCPUs (Intel Xeon).", "r²SCAN single point with band energies (10 atoms, 3×3×3 k-mesh, bands at 67 k-points): 15 s on 16 vCPUs (Intel Xeon).", "r²SCAN single point with band energies (10 atoms, 3×3×3 k-mesh, bands at 10 k-points): 24 s on 4 vCPUs (Intel Xeon).", "HSE06 single point with band energies (10 atoms, 3×3×3 k-mesh, bands at 8 k-points): 50 s on 16 vCPUs (Intel Xeon).", "r²SCAN+SOC single point with band energies (10 atoms, 3×3×3 k-mesh, with a search for the band edges over many further k-points): 21 s on 16 vCPUs (Intel Xeon).", "r²SCAN+SOC single point with independent-particle optics (10 atoms, 80 k-points, 640-point k-mesh for the optics, 308 bands): 12 min on 16 vCPUs (Intel Xeon).", "r²SCAN single point with independent-particle optics (10 atoms, 80 k-points, 640-point k-mesh for the optics, 154 bands): 1.9 min on 16 vCPUs (Intel Xeon).", "r²SCAN single point with independent-particle optics (10 atoms, 40 k-points, 154 bands, k·p interpolation between the k-points): 3.0 min on 4 vCPUs (Intel Xeon).", "Together these used 4.3 vCPU-hours."]}}